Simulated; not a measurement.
{"formula": "Yb2YSbO6", "space_group": "P2_1/c", "property": "relaxed structure and formation energy", "method": {"name": "r²SCAN", "program": "our DFT code", "known_error": "On oxides and halides in our tests, it missed measured formation enthalpies by 0.07 eV per atom and volumes by 1% on average. Its competing phases and elements may have used any of our builds. Put on one zero, their energies agreed within 0.13 meV per atom in nine of ten, but about one magnetic run in fifty ended in another state."}, "notes": ["A learned potential took the relaxation's first steps, and DFT finished it. No distortion of lower symmetry was looked for, except any that an order of spins or orbitals brings, so the crystal may be unstable against one.", "The values with spin–orbit coupling rest on a further run, with no atom moved. All the others leave it out. In our tests on six compounds, our DFT code and VASP differed by 0.01 eV per atom on average in the coupling's effect on the formation energy.", "The hull is built from a list of measured and predicted phases of these elements, in the same method. Most of those were relaxed by a learned potential and then loosely by DFT, which in a few left the potential's cell as it was.", "In our tests the cohesive energies of 22 transition metals missed by 0.4 eV per atom on average, and a compound carries its elements' errors in proportion.", "A label such as O1 counts that element's sites, in the structure's order.", "The formation energy is relative to fcc Yb, hcp Y (ferromagnetic in r²SCAN, unlike the real metal; the moments lower that metal by about 40 meV per Y atom), rhombohedral Sb and O₂ molecules.", "Our list of phases has no other structure of this formula, so none was compared.", "r²SCAN binds trivalent Yb too weakly, by about 0.6 eV for each Yb atom beyond its usual error, and divalent YbCl₂ by 0.4, in our tests against measurement."], "caution": "Some of these results are doubtful; see the notes after them.", "structure": {"cell": {"a": 5.61, "b": 5.835, "c": 9.855, "beta": 124.66}, "sites": [["Yb", "4e", 0.2668, 0.0549, 0.7492], ["Y", "2a", 0, 0, 0], ["Sb", "2d", 0.5, 0, 0.5], ["O", "4e", 0.1451, 0.0514, 0.2662], ["O", "4e", 0.2706, 0.6853, 0.06], ["O", "4e", 0.3894, 0.213, 0.0683]], "relaxed_in": "r²SCAN", "before_relaxation": {"source": "a guess, made by putting other elements into another crystal's structure, and relaxing or resizing it with learned potentials", "space_group": "P2_1/c", "cell": {"a": 5.628, "b": 5.802, "c": 9.834, "beta": 124.75}, "sites": [["Yb", "4e", 0.2679, 0.0546, 0.7494], ["Y", "2a", 0, 0, 0], ["Sb", "2d", 0.5, 0, 0.5], ["O", "4e", 0.1425, 0.051, 0.2658], ["O", "4e", 0.2731, 0.6869, 0.0619], ["O", "4e", 0.389, 0.2122, 0.0689]]}}, "values": {"formation_energy_eV_per_atom": -2.895, "energy_above_hull_meV_per_atom": 202, "cohesive_energy_eV_per_atom": 5.67, "band_gap_eV": 0.0, "states_at_fermi_level_per_eV_per_atom": 0.23, "unenhanced_sommerfeld_coefficient_mJ_per_K2_per_mol_of_atoms": 0.55, "density_g_per_cm3": 8.17, "volume_Å3_per_atom": 13.27, "magnetic_order": "none", "formation_energy_with_spin_orbit_eV_per_atom": -2.884, "band_gap_with_spin_orbit_eV": 0.0, "states_at_fermi_level_with_spin_orbit_per_eV_per_atom": 0.8, "dimensions_of_bonding": 3, "is_polar": false, "nearest_neighbours_Å": {"Sb–O": 2.01, "Y–O": 2.24, "Yb–O": 2.31}, "neighbours": {"Yb": "8 O at 2.31 to 2.96 Å [1 more O at 3.44 Å]", "Y": "6 O (2 at 2.24, 2 at 2.26 and 2 at 2.28 Å) [YO₆ octahedron, angles 86 to 94°]", "Sb": "6 O (2 at 2.01, 2 at 2.03 and 2 at 2.04 Å) [SbO₆ octahedron]", "O1": "1 Sb at 2.04 Å, 1 Y at 2.28 Å and 2 Yb at 2.31 and 2.43 Å", "O2": "1 Sb at 2.01 Å, 1 Y at 2.24 Å and 3 Yb (1 at 2.34, 1 at 2.65 and 1 at 2.92 Å)", "O3": "1 Sb at 2.03 Å, 1 Y at 2.26 Å and 3 Yb (1 at 2.34, 1 at 2.62 and 1 at 2.96 Å)"}, "shortest_distances_of_other_pairs_Å": {"Yb–Y": 3.29, "Yb–Sb": 3.3, "Yb–Yb": 3.91}, "lowest_mixture_of_other_formulas": [{"formula": "Y3SbO7", "space_group": "Cmcm", "share_of_atoms": 0.367, "formation_energy_eV_per_atom": -3.247, "structure_is_from": "the Materials Project"}, {"formula": "Yb2O3", "space_group": "Ia-3", "share_of_atoms": 0.3, "formation_energy_eV_per_atom": -3.469, "structure_is_from": "the Materials Project"}, {"formula": "Yb3SbO7", "space_group": "Cmcm", "share_of_atoms": 0.293, "formation_energy_eV_per_atom": -2.952, "structure_is_by_analogy": true}, {"formula": "Sb", "share_of_atoms": 0.04}], "energy_above_that_mixture_meV_per_atom": 202}, "notes_on_the_results": {"notes": ["The states at the Fermi level are averaged over about 0.1 eV. Its bands overlap so little that this average may be what gives it most of them, so they and the Sommerfeld coefficient are only rough.", "Through its 8 O, Yb shares faces with 1 Y and 1 Sb, edges with 4 Yb, 2 Y and 2 Sb, and corners with 6 Yb, 1 Y and 1 Sb. Through its 6 O, Y shares faces with 2 Yb, edges with 4 Yb, and corners with 2 Yb and 6 Sb. Through its 6 O, Sb shares faces with 2 Yb, edges with 4 Yb, and corners with 2 Yb and 6 Y.", "The relaxed crystal is itself among the listed phases, one built by analogy with a form of Sr₂YSbO₆.", "No lower state came from starting with parallel spins.", "Any gap is under 0.05 eV, as the valence and conduction bands touch or nearly do. They are at most 0.04 eV apart. r²SCAN puts ytterbium's filled 4f states too high, which often closes a gap. In that functional the crystal's electrons nearly fill whole bands, so the real one may well be a semiconductor.", "With spin–orbit coupling any gap is at most 0.01 eV. Spin–orbit coupling's change in the states at the Fermi level is so large that it may come from a sharp peak in the density of states, and is then unreliable."]}, "run_times": {"relaxation_and_ground_state": ["The learned potential PET-MAD, first guess at the structure, which DFT may not use (20 atoms): 21 s on 4 vCPUs (Intel Xeon).", "Our DFT code, r²SCAN single point, 2 runs (20 atoms): 25 s (72 k-points, light settings) and 29 s (36 k-points, spin-polarised) on 4 vCPUs (Intel Xeon).", "Our DFT code, r²SCAN single point, 3 runs (20 atoms): from 10 s (72 k-points, spin-polarised, light settings) to 32 s (350 k-points) on 16 vCPUs (Intel Xeon), summing to 58 s.", "Our DFT code, r²SCAN relaxation (20 atoms, 150 k-points, 6 steps): 56 s on 16 vCPUs (Intel Xeon).", "Our DFT code, r²SCAN single point with band energies, 2 runs (20 atoms, 200 k-points): 10 s (bands at 5 k-points) and 45 s (bands at 226 k-points) on 16 vCPUs.", "Our DFT code, r²SCAN single point with density of states (20 atoms, 80 k-points, 640-point k-mesh for the density of states): 63 s on 16 vCPUs (Intel Xeon).", "Our DFT code, r²SCAN+SOC single point with density of states (20 atoms, 80 k-points, 640-point k-mesh for the density of states): 15 min on 16 vCPUs (Intel Xeon).", "Our DFT code, r²SCAN+SOC single point with band energies (20 atoms, 80 k-points, bands at 12 k-points): 47 s on 16 vCPUs (Intel Xeon).", "Together these used 5.3 vCPU-hours."]}}